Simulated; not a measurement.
{"formula": "Ti8N5", "space_group": "P-4m2", "property": "surface energy and work function", "of": {"face": "(1 0 1)", "terminations": ["half a plane of Ti, with Ti2N2 at 0.93 Å beneath it as cut", "half a plane of Ti, with Ti2N at 1.00 Å beneath it as cut"]}, "method": {"name": "r²SCAN on a slab", "program": "dft", "known_error": "In our r²SCAN tests, work functions were 0.2 eV too low on average and up to 0.7 (37 faces of 16 crystals), and five elements' mean surface energies within 21% of measurement; compounds' are untested."}, "notes": ["The surface stress is rough: in our test on one face of a metal, it went from 0.8 to 1.9 N/m with the mesh and the thickness.", "The cut leaves half of one plane on each side, and a face that ends in a whole plane can have very different values.", "The cut breaks 50.1 Ti–Ti (2.85 to 3.14 Å) and 15.0 Ti–N (2.09 Å) bonds per nm², for the two new faces together.", "The slab's two sides differ, so its energy and stress are their means, and any pair of numbers is in the order of the terminations.", "The slab is bare and stoichiometric. A learned potential (PET-OMat) chose its cut and starting positions, from which r²SCAN relaxed it, with its middle held. A reconstruction may have been missed, and no other thickness was tried."], "structure": {"cell": {"a": 4.181, "c": 8.579}, "sites": [["Ti", "2e", 0, 0, 0.2409], ["Ti", "2f", 0.5, 0.5, 0.256], ["Ti", "2g", 0, 0.5, 0.0156], ["Ti", "2g", 0, 0.5, 0.4854], ["N", "1a", 0, 0, 0], ["N", "1b", 0.5, 0.5, 0], ["N", "1c", 0.5, 0.5, 0.5], ["N", "2g", 0, 0.5, 0.2488]], "relaxed_in": "r²SCAN", "starting_structure": "a calculated one from the Materials Project", "slab": {"atoms": 39, "thickness_A": 11.3, "surface_cell": {"a": 4.18, "b": 9.54, "gamma": 90.0}}}, "values": {"mean_surface_energy_J_per_m2": 2.47, "work_function_eV": [3.01, 2.99], "mean_tensile_surface_stress_averaged_over_directions_N_per_m": 1.8, "outer_atoms_move_out_from_slab_middle_A": [{"Ti": -0.08}, {"Ti": -0.13}]}, "ground_state": {"method": "r²SCAN", "program": "dft", "energy_above_hull_meV_per_atom": 44, "magnetic_order": "none"}, "notes_on_the_results": {"notes": ["Another cut of this face gives 2.5 J/m², as the mean of its two sides."]}, "run_times": {"this_property": ["The learned potential PET-OMat, first guess at the structure, which DFT may not use (13 atoms): 11 s on 4 vCPUs (AMD EPYC).", "The learned potential PET-OMat, screening and relaxations of candidate slabs, 3 runs (at most 112 atoms): from 38 s (1 face) to 2.8 min (12 faces) on 16 vCPUs, summing to 4.5 min.", "r²SCAN relaxation in a fixed cell (26 atoms, 81 k-points, cell with vacuum, 5 steps): 4 s on one H100 GPU.", "r²SCAN single point, 3 runs: from 27 s (13 atoms, 1,456 k-points) to 33 s (13 atoms, 1,352 k-points) on 16 vCPUs (AMD EPYC), summing to 91 s.", "r²SCAN relaxation in a fixed cell, 3 runs (39 atoms, cell with vacuum): from 75 s (36 k-points, 6 steps) to 2.3 min (36 k-points, 8 steps) on 16 vCPUs, summing to 4.9 min.", "r²SCAN single point, 3 runs (39 atoms, cell with vacuum): from 34 s (91 k-points) to 1.8 min (78 k-points) on 16 vCPUs, summing to 3.1 min.", "r²SCAN single point (13 atoms, 1,404 k-points): 2.0 min on 4 vCPUs (Intel Xeon 6975P-C).", "Together these used 3.9 vCPU-hours and 4 s of an H100.", "These runs were for 4 cuts of its faces together."]}}